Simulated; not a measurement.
{"formula": "NaCaBr3", "space_group": "R-3", "property": "effective masses", "method": {"name": "r²SCAN+rVV10 without spin–orbit coupling or phonons, as the bare bands' conductivity masses, averaged over each edge's carriers at 300 K", "program": "The DFT code and BoltzTraP2 26.3.1", "known_error": "In our tests against HSE06 with spin–orbit coupling, r²SCAN's mean masses were 8% off for the electrons of 12 semiconductors and 13% off for the holes of nine, which were mostly too light."}, "notes": ["A carrier's mass is the harmonic mean over directions.", "The distance to the next band is the least at one k-point, among the states within 0.1 eV of the edge.", "The remaining notes are on the crystal's structure and ground state.", "The gap of a halide in r²SCAN+rVV10 is typically 25 to 35% too narrow, by our tests."], "structure": {"cell": {"a": 7.301, "c": 19.821}, "sites": [["Na", "6c", 0, 0, 0.1486], ["Ca", "6c", 0, 0, 0.3434], ["Br", "18f", 0.0105, 0.314, 0.2505]], "relaxed_in": "r²SCAN+rVV10", "starting_structure": "a calculated one, made by putting other elements into a structure from the Materials Project or the Crystallography Open Database and relaxing it with the learned potential PET-OMat"}, "values": {"electron_mass_mₑ": 0.35, "electron_masses_by_direction_mₑ": {"in the ab plane": 0.35, "along c": 0.36}, "electron_density_of_states_mass_mₑ": 0.34, "effective_density_of_conduction_states_at_300_K_per_cm3": 5.1e+18, "conduction_bottom_at": "Γ", "distance_to_the_next_conduction_band_eV": 0.76, "hole_mass_mₑ": 2.6, "hole_masses_by_direction_mₑ": {"in the ab plane": 4.9, "along c": 1.3}, "hole_density_of_states_mass_mₑ": 2.9, "effective_density_of_valence_states_at_300_K_per_cm3": 1.3e+20, "valence_top_at": "Γ", "distance_to_the_next_valence_band_eV": 0.0}, "ground_state": {"method": "r²SCAN+rVV10", "program": "dft", "energy_above_hull_meV_per_atom": 6, "magnetic_order": "none"}, "run_times": {"this_property": ["r²SCAN+rVV10 single point with band energies, 5 runs (10 atoms, 50 k-points): from 5 s (bands at 40 k-points) to 17 s (bands at 215 k-points) on 16 vCPUs, summing to 52 s.", "r²SCAN+rVV10 single point with band energies (10 atoms, 50 k-points, bands at 14 k-points): 13 s on 4 vCPUs (Intel Xeon).", "BoltzTraP2, band interpolation and Boltzmann transport (10 atoms, 6 bands, 320 irreducible k-points): 25 s on 4 vCPUs (AMD EPYC).", "Together these used 16 vCPU-minutes."]}}